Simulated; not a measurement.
{"formula": "Cu3CoF8", "space_group": "P1", "property": "band gap and magnetic moments under pressure", "method": {"name": "r²SCAN+U (U = 2.3 eV on Co), from cells of slightly less and more volume with the shape and atoms relaxed, at 0 K", "program": "dft", "known_error": "In our tests of r²SCAN on nine mostly stiff crystals without moments, the gap's dE/d ln V was on average 1.0 eV from the measured one and its dE/dP 7 meV per GPa, though a soft crystal's error per GPa can be many times that, and those tests say nothing of a magnet's slopes."}, "notes": ["The remaining notes are on the crystal's structure and ground state.", "r²SCAN+U can choose the wrong magnetic order, or give one to a crystal that really has none.", "With a U, an order of the d orbitals can distort a crystal far more than it really does."], "caution": "Some of these results are doubtful; see the notes after them.", "values": {"gap_slope_with_pressure_meV_per_GPa": null, "gap_slope_with_log_volume_eV": null, "least_direct_gap_slope_with_log_volume_eV": null, "log_moment_slope_with_log_volume": -0.04, "hydrostatic_bulk_modulus_GPa": 27.3}, "structure": {"cell": {"a": 3.916, "b": 6.518, "c": 6.606, "alpha": 71.36, "beta": 89.51, "gamma": 78.87}, "sites": [["Cu", "1a", 0, 0, 0], ["Cu", "1a", 0.061, 0.8112, 0.5921], ["Cu", "1a", 0.3769, 0.4096, 0.0059], ["Co", "1a", 0.4433, 0.2155, 0.5973], ["F", "1a", 0.0574, 0.8351, 0.31], ["F", "1a", 0.0843, 0.746, 0.9046], ["F", "1a", 0.3471, 0.4775, 0.7064], ["F", "1a", 0.3845, 0.3713, 0.2899], ["F", "1a", 0.4858, 0.0516, 0.9376], ["F", "1a", 0.5456, 0.8961, 0.5792], ["F", "1a", 0.9001, 0.2917, 0.0245], ["F", "1a", 0.9556, 0.1669, 0.6333]], "relaxed_in": "r²SCAN+U (U = 2.3 eV on Co)", "starting_structure": "a calculated one from the Alexandria database"}, "ground_state": {"method": "r²SCAN+U", "program": "dft", "energy_above_hull_meV_per_atom": 90, "band_gap_eV": 0.9, "magnetic_order": "antiferromagnetic"}, "notes_on_the_results": {"notes": ["With 2% less and more volume (steps of 0.02 in ln V), and the shape and atoms relaxed, in the same magnetic order, the pressure changes by +0.52 and −0.58 GPa, which is a bulk modulus of 27.3 GPa. Each 1% of volume changes a by 0.29%, b by 0.83% and c by −0.05%, and the angles too.", "The r²SCAN+U gap changes by −18 meV when squeezed and by −10 meV when stretched. Those make no single slope. The squeezed side alone gives a dE/d ln V of 0.88 eV and the stretched side −0.49, and neither counts as a result.", "The least direct gap changes by −27 meV when squeezed and by +14 meV when stretched. Those make no single slope. The squeezed side alone gives a dE/d ln V of 1.37 eV and the stretched side 0.70, and neither counts as a result.", "The integral of the spin density's size, which is 0.48 μB per atom, changes by +0.13% when squeezed and by −0.04% when stretched, so d ln m/d ln V is −0.04.", "Its elastic constants give a hydrostatic bulk modulus of 25.0 GPa instead, so the modulus and any slopes are rough.", "The remaining notes are on the crystal's structure and ground state.", "The crystal's relaxation began in space group Cm with 12 atoms in the primitive cell, and didn't keep that symmetry.", "The crystal has moments on Cu, which has no U, and in our tests on such compounds the gap in r²SCAN+U was typically a third of HSE06's."]}, "run_times": {"this_property": ["r²SCAN+U relaxation in a fixed cell, 11 runs (24 atoms, 144 k-points, spin-polarised): from 78 s (2 steps) to 3.6 min (5 steps) on 16 vCPUs (AMD EPYC), summing to 31 min.", "r²SCAN+U single point with band energies, 3 runs (24 atoms, 144 k-points, spin-polarised): from 68 s (bands at 84 k-points) to 86 s (bands at 69 k-points) on 16 vCPUs (AMD EPYC), summing to 3.9 min.", "Together these used 9.3 vCPU-hours."]}}